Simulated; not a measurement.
{"formula": "HfTi2Se4", "space_group": "C2/m", "property": "Bader charges", "method": {"name": "r²SCAN, with Bader's analysis of the density", "program": "our DFT code", "known_error": "In our tests on over 100 crystals, our DFT code's and VASP's mean charges of an element differed by 0.01 e in the median, and by about 0.3 e at most, in perchlorates, where our DFT code's match a calculation with all the electrons."}, "notes": ["A Bader charge is not an oxidation state: in a salt it's usually smaller, and in an alloy it also counts how the atoms share the space.", "Our own script averages the atoms' charges, and gives any maximum of the density on a bond between two like atoms of a non-metal or metalloid to those atoms.", "Electrons between the atoms, as in an electride, count as an atom's unless the density has a maximum there.", "The values leave out spin–orbit coupling.", "The remaining notes are on the crystal's structure and ground state.", "Without a U, r²SCAN can turn an insulating sulfide or selenide with moments into a metal, as r²SCAN did GaV₄S₈ in our tests, though most such metals had no gap in HSE06 either.", "r²SCAN can give a metal moments that are too large, or that the real one lacks, and can choose the wrong order."], "caution": "The crystal's structure or ground state is in some doubt; see the notes after the results.", "values": {"mean_charges_e": {"Hf": 1.87, "Ti": 1.43, "Se": -1.18}, "mean_basin_volumes_Å3": {"Hf": 13.8, "Ti": 11.2, "Se": 27.9}}, "structure": {"cell": {"a": 13.851, "b": 3.674, "c": 6.542, "beta": 117.47}, "sites": [["Hf", "2a", 0, 0, 0], ["Ti", "4i", 0.2533, 0, 0.3032], ["Se", "4i", 0.1133, 0, 0.4552], ["Se", "4i", 0.3631, 0, 0.0259]], "relaxed_in": "r²SCAN", "starting_structure": "a calculated one from the Alexandria database"}, "ground_state": {"method": "r²SCAN", "program": "our DFT code", "energy_above_hull_meV_per_atom": 40, "magnetic_order": "antiferromagnetic"}, "notes_on_the_results": {"notes": ["The remaining notes are on the crystal's structure and ground state.", "In its magnetic order, a distortion strains the crystal by up to 0.7% and shifts atoms by up to 0.07 Å, which is averaged out in the structure that is given."]}, "run_times": {"this_property": ["Our DFT code, r²SCAN single point with Bader charges (14 atoms, 384 k-points, spin-polarised): 2.2 min on 16 vCPUs (AMD EPYC)."]}}